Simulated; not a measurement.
{"formula": "Sr4FeNbO8", "space_group": "Cmmm", "property": "electronic permittivity and Born charges", "method": {"name": "HSE06 perturbation theory, with the ions held, on the structure from r²SCAN+U (U = 2.5 eV on Fe), in its magnetic order", "program": "dft", "known_error": "In our tests of HSE06 on 15 magnetic insulators, beside four in which it gave no value or didn't finish, the electronic permittivity was typically 6% from the measured one, and no crystal's mean error was much over 10%, except in two compounds of Eu, whose values were 20 and 51% too high."}, "notes": ["The indices and the reflectance, at normal incidence, hold well below the gap and above the vibrations, and the polarisability is by Clausius and Mossotti's relation. A single permittivity is a mean over directions, and the single index and the reflectance follow from the mean electronic permittivity. The principal indices are listed lowest first, and the birefringence is their spread.", "Tensors have x along a and y in the plane of a and b, and a Born tensor is that of the atom at its site's listed position, with a row for each direction of the field. An element's sites are numbered in the structure's order.", "The structure's stability wasn't tested in HSE06.", "The remaining notes are on the crystal's structure and ground state.", "In our tests on oxides, the gap in r²SCAN with a U missed measured ones by 0.5 eV on average, and was about as often too wide as too narrow.", "r²SCAN+U can choose the wrong magnetic order, or give one to a crystal that really has none."], "values": {"electronic_permittivity": 4.09, "refractive_index": 2.02, "principal_refractive_indices": [2.021, 2.024, 2.025], "birefringence": 0.003, "reflectance_below_the_gap": 0.115, "electronic_polarisability_Å3_per_formula_unit": 24.0, "electronic_permittivity_tensor": [[4.1, 0, 0], [0, 4.1, 0], [0, 0, 4.09]], "born_charges_e": [{"site": "Sr1", "mean": 2.46, "tensor": [[2.26, 0, 0], [0, 2.73, 0], [0, 0, 2.41]]}, {"site": "Sr2", "mean": 2.49, "tensor": [[2.48, 0, 0], [0, 2.69, 0], [0, 0, 2.31]]}, {"site": "Fe", "mean": 4.3, "tensor": [[4.5, 0, 0], [0, 3.86, 0], [0, 0, 4.55]]}, {"site": "Nb", "mean": 6.79, "tensor": [[7.3, 0, 0], [0, 5.94, 0], [0, 0, 7.13]]}, {"site": "O1", "mean": -2.52, "tensor": [[-2.14, 0, 0], [0, -3.31, 0], [0, 0, -2.12]]}, {"site": "O2", "mean": -2.53, "tensor": [[-1.86, 0, 0], [0, -3.84, 0], [0, 0, -1.88]]}, {"site": "O3", "mean": -2.73, "tensor": [[-3.32, 0, -1.42], [0, -1.58, 0], [-1.43, 0, -3.28]]}]}, "structure": {"cell": {"a": 5.593, "b": 12.662, "c": 5.589}, "sites": [["Sr", "4i", 0, 0.3525, 0], ["Sr", "4j", 0, 0.1448, 0.5], ["Fe", "2a", 0, 0, 0], ["Nb", "2c", 0.5, 0, 0.5], ["O", "4i", 0, 0.1617, 0], ["O", "4j", 0, 0.34, 0.5], ["O", "8o", 0.2521, 0, 0.2535]], "relaxed_in": "r²SCAN+U (U = 2.5 eV on Fe)", "starting_structure": "a guess, made by putting other elements into another crystal's structure, and relaxing or resizing it with learned potentials"}, "ground_state": {"method": "r²SCAN+U", "program": "dft", "energy_above_hull_meV_per_atom": 0, "magnetic_order": "antiferromagnetic"}, "run_times": {"this_property": ["HSE06 single point (28 atoms, 24 k-points, spin-polarised): 54 s on 16 vCPUs (AMD EPYC).", "HSE06 DFPT permittivity and Born charges with their ground state (28 atoms, 24 k-points, further k-points of its own for the field's response, spin-polarised): 13 min on 32 vCPUs (AMD EPYC).", "Together these used 7.3 vCPU-hours."]}}